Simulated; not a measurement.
{"molecule": "MoOClI", "what": "The cross section and rate for the ionisation of chloroiodooxomolybdenum by electrons, with its polarisability, in the gas", "formula": "ClIMoO", "about": "Each species is calculated as one molecule in vacuum, in its lowest form found. Molecules are chosen to fill series, and some have never been made.", "series": ["The ions of MoOClX, in the gas", "The ions of MoOₙClI, in the gas"], "method": {"structure": "The lowest form found of the neutral, a triplet, from starts that the learned potential OrbMol-v2 proposed. It was relaxed in ωB97X-D3(BJ), in PySCF.", "cross_section": "The binary-encounter-Bethe (BEB) model of Kim and Rudd (Phys. Rev. A 50, 3954), a formula with no fitted constant, on the binding and kinetic energies of Hartree–Fock orbitals from PySCF 2.15.1. Those are in def2-TZVP. The level with the largest share (75%) of the orbital that ωB97X-D3(BJ)'s ion lacks is moved to ωB97M-V's vertical ionisation energy, as is any that lies above that, and the others keep Hartree–Fock's energies, which are often too deep. The rates depend strongly on those levels, so they're rougher than the peak. It's the total over all the ions that a collision gives, but leaves out excitation followed by autoionisation. Orbitals of like energies are listed together. Atoms beyond Ne have that basis uncontracted, and SBKJC core potentials, after Huo and Kim (Chem. Phys. Lett. 319, 576). Ionisation from those cores is left out.", "on_G₀W₀'s_levels": "The same sum, on ωB97X-D3(BJ)'s orbitals in that basis, with their binding energies from PySCF's G₀W₀ (density-fitted, by analytic continuation), and with no level moved. Each estimates a band of the photoelectron spectrum, without spin–orbit coupling, though beyond about 20 eV a real band often breaks up into satellites. Levels that DFT puts deeper than 40 eV only keep DFT's energies, and are marked so. A level's make-up is Löwdin's, in the free atoms' orbitals. Each spin has levels of its own, which only roughly stand for the ion's multiplets.", "dipole_and_polarisability": "ωB97M-V without its VV10 term, in PySCF, with all electrons in x2c-TZVPPall and diffuse functions. The polarisability is the electronic part alone, from the dipole in small static fields."}, "checks_against_measurements": ["On 1 measured peak cross section of a transition metal's compound, BEB on Hartree–Fock's levels is off by 0.30 Å² (2.0%), but that is too few to judge. BEB on G₀W₀'s levels is off by 9.7%.", "The rates, and the cross sections away from the peak, aren't checked.", "On 23 measured first photoelectron bands of transition metals' compounds (mostly closed shells), G₀W₀ is off by a mean of 0.25 eV (2.6%) and at most 0.7 eV, which passes the limit of 5% that was set beforehand. Their deeper levels aren't checked.", "On 16 measured polarisabilities (of hydrides, halides, three metallocenes and OsO4), ωB97M-V is off by a mean of 0.31 Å³ (3.6%), which passes the limit of 6% that was set beforehand, as do its trends. It had no case like this one, so this counts as unchecked."], "doubts": ["Some of these results are doubtful; see the notes after them."], "vertical_ionisation_energy_eV": {"ωB97M-V": 9.24, "PBE0-D3(BJ)": 9.03, "r²SCAN-D4": 8.75, "B2GP-PLYP-D3(BJ)": 9.07, "CCSD(T)": 8.93}, "Hartree–Fock_orbitals_[binding_eV,kinetic_eV,electrons]": [[10.2, 22.2, 1, "moved to the ionisation energy"], [10.6, 15.9, 1], [10.7, 13.6, 2], [11.6, 26.6, 1], [12.1, 18.5, 1], [12.5, 31.2, 2], [13.1, 23.5, 2], [13.1, 30.8, 1], [14.4, 27.7, 1], [14.7, 48.7, 1], [14.9, 36.9, 1], [15.1, 41.6, 1], [16.3, 47.4, 1], [16.8, 62.3, 1], [17.3, 59.4, 2], [17.4, 67.4, 1], [24.5, 11.2, 2], [29.5, 15.9, 2], [33.9, 81.9, 1], [36.1, 86.2, 1], [50.8, 51.1, 2], [54.1, 49.8, 1], [56.3, 49.9, 3], [83.6, 33.1, 1], [87.0, 32.7, 1], [561.9, 794.6, 2]], "BEB_cross_section_Å²": {"10 eV": 0.0748, "12 eV": 0.623, "15 eV": 2.36, "20 eV": 5.51, "30 eV": 9.49, "50 eV": 12.4, "70 eV": 12.9, "100 eV": 12.4, "200 eV": 9.71, "500 eV": 5.67, "1000 eV": 3.43}, "its_peak": {"eV": 70, "Å²": 12.9}, "BEB_rate_coefficient_for_Maxwellian_electrons_m³_per_s": {"kT = 2 eV": {"value": 3.8e-16, "with_the_methods'_highest_and_lowest_ionisation_energies": [3.8e-16, 4.2e-16]}, "kT = 3 eV": {"value": 3.1e-15, "with_the_methods'_highest_and_lowest_ionisation_energies": [3.1e-15, 3.3e-15]}, "kT = 5 eV": {"value": 2e-14, "with_the_methods'_highest_and_lowest_ionisation_energies": [2e-14, 2e-14]}, "kT = 10 eV": {"value": 9.7e-14, "with_the_methods'_highest_and_lowest_ionisation_energies": [9.7e-14, 9.9e-14]}}, "on_G₀W₀'s_levels": {"G₀W₀_levels_[binding_eV,kinetic_eV,electrons,make-up]": [[9.1, 35.7, 1, "51% I 5p, 35% Mo 4d"], [9.9, 34.0, 1, "41% Mo 4d, 40% I 5p"], [10.3, 15.0, 2, "90% I 5p"], [10.4, 23.8, 1, "63% I 5p, 21% Mo 4d"], [11.2, 26.0, 1, "45% I 5p, 27% Cl 3p"], [11.4, 21.4, 1, "73% I 5p"], [11.6, 24.5, 1, "59% I 5p, 20% Cl 3p"], [12.2, 23.8, 1, "89% Cl 3p"], [12.2, 29.4, 2, "80% Cl 3p"], [12.8, 31.5, 1, "56% Cl 3p, 39% Mo 4d"], [13.2, 29.1, 1, "68% Cl 3p"], [13.4, 32.1, 1, "54% Cl 3p, 22% Mo 4d"], [14.5, 58.2, 3, "67% O 2p, 27% Mo 4d"], [14.8, 53.6, 2, "54% O 2p, 29% Mo 4d"], [14.8, 59.3, 1, "56% O 2p, 30% Mo 4d"], [21.1, 11.4, 2, "91% I 5s"], [24.8, 16.2, 2, "91% Cl 3s"], [29.0, 85.4, 2, "80% O 2s"], [46.5, 50.6, 2, "99% Mo 4p", "DFT's"], [48.8, 49.9, 4, "96% Mo 4p", "DFT's"], [75.1, 33.1, 2, "97% Mo 4s", "DFT's"], [525.1, 793.8, 2, "100% O 1s", "DFT's"]], "BEB_cross_section_Å²": {"10 eV": 0.0724, "12 eV": 0.884, "15 eV": 3.11, "20 eV": 6.74, "30 eV": 11.2, "50 eV": 14.3, "70 eV": 14.8, "100 eV": 14.1, "200 eV": 11.0, "500 eV": 6.38, "1000 eV": 3.85}, "its_peak": {"eV": 68, "Å²": 14.8}, "BEB_rate_coefficient_for_Maxwellian_electrons_m³_per_s": {"kT = 2 eV": 5e-16, "kT = 3 eV": 4e-15, "kT = 5 eV": 2.4e-14, "kT = 10 eV": 1.2e-13}, "agreement": "Its first level, at 9.13 eV, is 2% below ωB97M-V's vertical ionisation energy without its spin–orbit shift. Its peak is 15% above that on Hartree–Fock's levels, and its rate at kT = 3 eV is 29% above theirs."}, "in_ωB97M-V": {"dipole_moment_D": 0.19, "mean_polarisability_Å³": 13.6}, "atoms_in_ωB97X-D3(BJ)_Å": "Mo 0.000 0.000 0.000; O -0.335 0.617 -1.479; Cl -1.583 -0.148 1.617; I 2.420 -0.788 0.454", "notes_on_the_results": {"doubts": ["In ωB97M-V, MoOClI⁺ at the neutral's structure is a mixture of spins (⟨S²⟩ is 0.94, against 0.75 for a pure doublet), and no energy is corrected for that."]}, "run_times": ["ωB97X-D3(BJ) relaxations of a neutral species, with its vibrations, and its single points in four functionals and with spin–orbit coupling, and its ions at that structure, its Hartree–Fock orbitals and its dipole in small fields, in PySCF (4 atoms): 1,461 s on 4 vCPUs (AMD EPYC).", "ωB97X-D3(BJ) single points of a neutral and its cation, with the neutral's Hartree–Fock orbitals and G0W0 levels, in PySCF (4 atoms): 111 s on 4 vCPUs (Intel Xeon)."]}